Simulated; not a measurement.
{"formula": "Sr3Ti2O7", "space_group": "I4/mmm", "property": "electronic permittivity and Born charges", "method": {"name": "HSE06 perturbation theory, with the ions held, on the structure from r²SCAN", "program": "dft", "known_error": "In our tests of HSE06 on 19 crystals without moments, the electronic permittivity was typically 2% from the measured one, and at worst 35% too low."}, "notes": ["The indices and the reflectance, at normal incidence, hold well below the gap and above the vibrations, and the polarisability is by Clausius and Mossotti's relation. A single permittivity is a mean over directions, and the single index and the reflectance follow from the mean electronic permittivity. The principal indices are listed lowest first, and the birefringence is their spread.", "Tensors have x along a and y in the plane of a and b, and a Born tensor is that of the atom at its site's listed position, with a row for each direction of the field. An element's sites are numbered in the structure's order.", "The structure's stability wasn't tested in HSE06.", "The remaining notes are on the crystal's structure and ground state.", "The gap in r²SCAN is typically 20 to 30% too narrow, by our tests."], "structure": {"cell": {"a": 3.903, "c": 20.343}, "sites": [["Sr", "2a", 0, 0, 0], ["Sr", "4e", 0, 0, 0.1843], ["Ti", "4e", 0, 0, 0.4024], ["O", "2b", 0, 0, 0.5], ["O", "4e", 0, 0, 0.3065], ["O", "8g", 0, 0.5, 0.0961]], "relaxed_in": "r²SCAN", "starting_structure": "a measured one from the Crystallography Open Database"}, "values": {"electronic_permittivity": 4.5, "refractive_index": 2.12, "principal_refractive_indices": [2.104, 2.13, 2.13], "birefringence": 0.026, "reflectance_below_the_gap": 0.129, "electronic_polarisability_Å3_per_formula_unit": 19.9, "electronic_permittivity_tensor": [[4.54, 0, 0], [0, 4.54, 0], [0, 0, 4.43]], "born_charges_e": [{"site": "Sr1", "mean": 2.45, "tensor": [[2.55, 0, 0], [0, 2.55, 0], [0, 0, 2.24]]}, {"site": "Sr2", "mean": 2.53, "tensor": [[2.37, 0, 0], [0, 2.37, 0], [0, 0, 2.84]]}, {"site": "Ti", "mean": 6.36, "tensor": [[6.67, 0, 0], [0, 6.67, 0], [0, 0, 5.74]]}, {"site": "O1", "mean": -2.9, "tensor": [[-1.98, 0, 0], [0, -1.98, 0], [0, 0, -4.74]]}, {"site": "O2", "mean": -2.67, "tensor": [[-2.0, 0, 0], [0, -2.0, 0], [0, 0, -4.01]]}, {"site": "O3", "mean": -2.99, "tensor": [[-5.35, 0, 0], [0, -1.97, 0], [0, 0, -1.66]]}]}, "measured": ["Measured: electronic permittivity 4.7 (powder, infrared reflectivity fit)."], "ground_state": {"method": "r²SCAN", "program": "dft", "energy_above_hull_meV_per_atom": 0, "magnetic_order": "none"}, "run_times": {"this_property": ["HSE06 single point (12 atoms, 25 k-points): 10 s on 16 vCPUs (AMD EPYC).", "HSE06 DFPT permittivity and Born charges with their ground state, 2 runs (12 atoms): 3.0 min (25 k-points) and 16 min (147 k-points) on 16 vCPUs (Intel Xeon).", "Together these used 5.0 vCPU-hours."]}}